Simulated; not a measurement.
{"formula": "Ba6As3P", "space_group": "P2_1/c", "property": "surface energy and band edges", "of": {"face": "(0 0 1)", "terminations": ["2 Ba, with AsP at 0.85 Å beneath it as cut", "Ba2As2, with 2 Ba at 2.01 Å beneath it as cut"]}, "method": {"name": "r²SCAN+rVV10 on a slab", "program": "dft"}, "notes": ["The slab's two sides differ, so its energy and stress are their means, and any pair of numbers is in the order of the terminations.", "The slab is bare and stoichiometric. A learned potential (PET-OMat) chose its cut."], "caution": "Some of these results are doubtful; see the notes after them.", "structure": {"cell": {"a": 8.101, "b": 8.629, "c": 13.994, "beta": 125.21}, "sites": [["Ba", "4e", 0.1012, 0.0836, 0.2528], ["Ba", "4e", 0.2619, 0.6833, 0.0746], ["Ba", "4e", 0.3931, 0.1871, 0.074], ["As", "2a", 0, 0, 0], ["As", "4e", 0.2775, 0.077, 0.7508], ["P", "2d", 0.5, 0, 0.5]], "relaxed_in": "r²SCAN+rVV10", "starting_structure": "a calculated one from the Alexandria database", "slab": {"atoms": 40, "thickness_A": 22.9, "surface_cell": {"a": 8.1, "b": 8.63, "gamma": 90.0}}}, "values": {"mean_surface_energy_J_per_m2": null, "ionisation_energy_eV": null, "electron_affinity_eV": null}, "ground_state": {"method": "r²SCAN+rVV10", "program": "dft", "energy_above_hull_meV_per_atom": 61, "magnetic_order": "none"}, "notes_on_the_results": {"notes": ["As cut, the slab has an electric field inside, from a polar cut or from charge that passes between its sides, and it wasn't relaxed. Another termination of this face needn't have one. Such a field tilts a slab's levels, and makes its energy depend on its thickness. So its figures are unreliable, and none is given as a value.", "The cut breaks 7.2 Ba–As (3.22 to 3.72 Å) and 1.4 Ba–P (3.17 Å) bonds per nm², besides 2.9 Ba–As (4.17 to 4.21 Å) contacts, for the two new faces together.", "The remaining notes are on the crystal's structure and ground state.", "At its size, the gap in r²SCAN+rVV10 is typically 20 to 40% too narrow, by our tests, and can be under half the real one."], "on_the_method": {"known_error": "None applies, since it gives no value."}}, "run_times": {"this_property": ["The learned potential PET-OMat, first guess at the structure, which DFT may not use (20 atoms): 8 s on 4 vCPUs (Intel Xeon).", "The learned potential PET-OMat, screening and relaxations of candidate slabs, 3 runs (at most 128 atoms): from 74 s (1 face) to 11 min (12 faces) on 16 vCPUs, summing to 14 min.", "r²SCAN+rVV10 relaxation in a fixed cell, 5 runs (cell with vacuum): from 18 s (20 atoms, 9 k-points, 5 steps) to 99 s (60 atoms, 6 k-points, 9 steps) on 16 vCPUs (AMD EPYC), summing to 4.4 min.", "r²SCAN+rVV10 single point, 11 runs: from 14 s (20 atoms, 16 k-points, cell with vacuum) to 2.6 min (40 atoms, 49 k-points, cell with vacuum) on 16 vCPUs, summing to 9.4 min.", "r²SCAN+rVV10 single point (20 atoms, 4 k-points, cell with vacuum): 23 s on 4 vCPUs (AMD EPYC).", "r²SCAN+rVV10 single point with band energies, 4 runs: from 12 s (20 atoms, 24 k-points, bands at 1 k-point) to 2.6 min (60 atoms, 12 k-points, bands at 17 k-points, cell with vacuum) on 16 vCPUs (AMD EPYC), summing to 4.3 min.", "HSE06 single point with band energies (20 atoms, 12 k-points, bands at 2 k-points): 29 s on 32 vCPUs (AMD EPYC).", "HSE06 single point (20 atoms, 4 k-points, cell with vacuum): 28 s on 16 vCPUs (AMD EPYC).", "Together these used 9.0 vCPU-hours.", "These runs were for 4 cuts of its faces together."]}}